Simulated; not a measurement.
{"formula": "K3Pb2NpS6", "space_group": "C2/m", "property": "effective masses", "method": {"name": "r²SCAN+rVV10 without spin–orbit coupling or phonons, as the bare bands' conductivity masses, averaged over each edge's carriers at 300 K", "program": "The DFT code and BoltzTraP2 26.3.1", "known_error": "We have no test on magnets or on bands as narrow as its electrons', whose masses depend strongly on the functional, and whose real carriers often hop as small polarons."}, "notes": ["A carrier's mass is the harmonic mean over directions.", "The distance to the next band is the least at one k-point, among the states within 0.1 eV of the edge.", "The masses are averaged over magnetic domains.", "The moments are held in their order, which a real crystal may have lost at 300 K. Another order, even of nearly the same energy, can halve or double a heavy mass.", "Values are capped at 50 mₑ. A heavier mass is only rough, and the interpolation's noise can make it far too light.", "In reality an actinide's 5f bands are much changed by spin–orbit coupling and by correlation, which are left out, so the figures for any edge that is made of them are only a rough guide.", "The remaining notes are on the crystal's structure and ground state.", "A partly filled 5f shell has several states in r²SCAN, and a calculation can end in one that is up to 0.1 eV per atom above the lowest, with another gap and another ranking of the magnetic orders.", "The ground state's moments on neptunium are the spins alone, without the orbital moments that spin–orbit coupling brings. The real moments on neptunium, and their order, may be quite different, or they may vanish.", "r²SCAN puts the filled 5f levels of neptunium too high and the empty ones too low, so the real gap may be much wider than r²SCAN's.", "With spin–orbit coupling a gap in r²SCAN+rVV10 is usually too narrow, so it needn't be nearer the real one than the gap without.", "r²SCAN+rVV10 can choose the wrong magnetic order, or give one to a crystal that really has none."], "caution": "Some of these results are doubtful; see the notes after them.", "structure": {"cell": {"a": 7.289, "b": 12.548, "c": 7.525, "beta": 108.58}, "sites": [["K", "2a", 0, 0, 0], ["K", "4g", 0, 0.3241, 0], ["Pb", "4h", 0, 0.1675, 0.5], ["Np", "2d", 0, 0.5, 0.5], ["S", "4i", 0.2716, 0, 0.7079], ["S", "8j", 0.2218, 0.3491, 0.7097]], "relaxed_in": "r²SCAN+rVV10", "starting_structure": "a calculated one from the Alexandria database"}, "values": {"electron_mass_mₑ": 12, "electron_masses_by_direction_mₑ": {"along a": 5.8, "along b": 26, "normal to the ab plane": 32}, "electron_density_of_states_mass_mₑ": 8.3, "effective_density_of_conduction_states_at_300_K_per_cm3": 6e+20, "distance_to_the_next_conduction_band_of_its_spin_eV": 0.02, "hole_mass_mₑ": 2.5, "hole_masses_by_direction_mₑ": {"along b": 1.2, "along a": 2.8, "normal to the ab plane": "over 50"}, "hole_density_of_states_mass_mₑ": 4.9, "effective_density_of_valence_states_at_300_K_per_cm3": 2.7e+20, "distance_to_the_next_valence_band_of_its_spin_eV": 0.14}, "ground_state": {"method": "r²SCAN+rVV10", "program": "dft", "energy_above_hull_meV_per_atom": 0, "magnetic_order": "antiferromagnetic"}, "notes_on_the_results": {"notes": ["Holes: 1.19 mₑ along b, 2.84 along a and 460 normal to the ab plane, with a harmonic mean of 2.51. Their density-of-states mass, with all bands and valleys, is 4.85 mₑ. At the edge's own wavevector, the next band of its spin lies 0.15 eV lower. Among the states within 0.1 eV of the edge, that vertical distance falls to about 0.14 eV.", "HSE06 puts a band edge in another valley, so the masses may differ from these.", "The gap of these bands, 0.80 eV, is well under HSE06's, 1.43, so their edges may be other states than the real ones, or have other shapes.", "The magnetic cell is twice as large as the crystal's primitive cell. That folds the bands, so the next band can be the same one, brought from another wavevector."]}, "run_times": {"this_property": ["r²SCAN+rVV10 single point with band energies, 5 runs (24 atoms, 72 k-points, spin-polarised): from 4.4 min (bands at 46 k-points) to 7.0 min (bands at 320 k-points) on 16 vCPUs (Intel Xeon), summing to 28 min.", "BoltzTraP2, band interpolation and Boltzmann transport (24 atoms, 16 bands, 570 irreducible k-points): 6 s on 4 vCPUs (Intel Xeon).", "Together these used 7.5 vCPU-hours."]}}